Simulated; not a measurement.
{"formula": "Sb2S3", "space_group": "P-1", "property": "self-trapping of a carrier as a small polaron", "of": {"carrier": "hole"}, "method": {"name": "r²SCAN+rVV10 supercell at one k-point, searched from several distortions in PBEsol, with the carrier's self-interaction avoided by taking its energy from an orbital of the distorted, neutral cell and its forces from a run with a twentieth of it, and corrected for the cell's size", "program": "VASP 6.6.1, with our DFT code for the permittivities, and pydefect 0.10.1 for the correction", "known_error": "In 34 cases in oxides and halides, of which only three were free holes, it agreed with measurement on whether a carrier traps itself."}, "notes": ["Only a few of the crystal's bonds and sites were distorted, so a trap elsewhere isn't ruled out.", "The values leave out spin–orbit coupling.", "The remaining notes are on the crystal's structure and ground state.", "The gap in r²SCAN+rVV10 is typically 20 to 30% too narrow, by our tests."], "caution": "The crystal's structure or ground state is in some doubt; see the notes after the results.", "structure": {"cell": {"a": 6.211, "b": 8.804, "c": 10.501, "alpha": 100.19, "beta": 97.85, "gamma": 89.09}, "sites": [["Sb", "2i", 0.0624, 0.1378, 0.1507], ["Sb", "2i", 0.1632, 0.8184, 0.3454], ["Sb", "2i", 0.42, 0.6965, 0.6632], ["Sb", "2i", 0.3882, 0.3664, 0.8343], ["S", "2i", 0.0593, 0.0904, 0.3766], ["S", "2i", 0.0383, 0.27, 0.8752], ["S", "2i", 0.2321, 0.394, 0.2366], ["S", "2i", 0.2777, 0.4308, 0.6141], ["S", "2i", 0.3106, 0.7678, 0.8841], ["S", "2i", 0.4879, 0.892, 0.2608]], "relaxed_in": "r²SCAN+rVV10", "starting_structure": "a guess, made by putting other elements into another crystal's structure, and relaxing or resizing it with learned potentials"}, "values": {"trapping_energy_eV": 0.0}, "ground_state": {"method": "r²SCAN+rVV10", "program": "our DFT code", "energy_above_hull_meV_per_atom": 39, "magnetic_order": "none"}, "notes_on_the_results": {"notes": ["The supercell has 60 atoms, and its images lie 10.9 Å apart. In that cell, at one mean-value k-point, away from Γ, VASP relaxed six starting distortions with PBEsol, in which none bound the hole, and then the likeliest of them with r²SCAN+rVV10. In r²SCAN+rVV10, at that k-point, the undistorted cell's highest filled orbital is 83% on S and 17% on Sb, counting only what lies within spheres about the atoms.", "No self-trapped hole was found. Held on and around one S (one with 2 Sb neighbours), it costs 0.32 eV more than a free hole at the valence-band top, and is on the verge of spreading out. So the trapping energy is given as 0. A large polaron, wider than the cell, isn't ruled out.", "A starting distortion around a single atom was calculated for S and Sb. A lower state may have been missed, since the starting structures covered three of the six sites of S.", "The remaining notes are on the crystal's structure and ground state.", "The crystal lies 39 meV per atom above another structure of this formula, one from the Materials Project in space group Pnma, whose strongest bonds, judged by their lengths, form chains."]}, "run_times": {"this_property": ["Our DFT code, r²SCAN single point (20 atoms, 24 k-points): 18 s on 4 vCPUs (AMD EPYC).", "Our DFT code, r²SCAN single point (20 atoms, 72 k-points): 14 s on 16 vCPUs (AMD EPYC).", "Our DFT code, r²SCAN single point with band energies, 3 runs (20 atoms, 24 k-points): from 9 s (bands at 15 k-points) to 14 s (bands at 45 k-points) on 16 vCPUs (AMD EPYC), summing to 36 s.", "Our DFT code, r²SCAN DFPT Γ-point phonons, permittivity and Born charges with their ground state (20 atoms, 36 k-points, further k-points of its own for the field's response): 2.2 min on 16 vCPUs (AMD EPYC).", "pydefect, finite-size charge corrections: 4 s on 4 vCPUs (AMD EPYC)."]}}